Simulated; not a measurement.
{"formula": "Sb2TeS2", "space_group": "C2/m", "property": "band gap under pressure", "method": {"name": "r²SCAN+rVV10, from cells of slightly less and more volume with the shape and atoms relaxed, at 0 K", "program": "dft", "known_error": "In our tests of r²SCAN on nine mostly stiff crystals without moments, the gap's dE/d ln V was on average 1.0 eV from the measured one and its dE/dP 7 meV per GPa, though a soft crystal's error per GPa can be many times that."}, "notes": ["Its molecules, chains or layers are only weakly bound to one another, so the modulus, and any slope per GPa, is rough.", "The slopes leave out spin–orbit coupling, which can change them.", "The remaining notes are on the crystal's structure and ground state.", "Without spin–orbit coupling, a narrow gap in r²SCAN+rVV10 of a compound of Sb, Te, Hg or Tl can be too wide as well as too narrow.", "With spin–orbit coupling a gap in r²SCAN+rVV10 is usually too narrow, so it needn't be nearer the real one than the gap without."], "caution": "Some of these results are doubtful; see the notes after them.", "structure": {"cell": {"a": 20.383, "b": 3.92, "c": 8.833, "beta": 121.27}, "sites": [["Sb", "4i", 0.1386, 0, 0.3839], ["Sb", "4i", 0.3423, 0, 0.1831], ["Te", "4i", 0.2728, 0, 0.7183], ["S", "4i", 0.0875, 0, 0.8503], ["S", "4i", 0.4202, 0, 0.5122]], "relaxed_in": "r²SCAN+rVV10", "starting_structure": "a calculated one from the Alexandria database"}, "values": {"gap_slope_with_pressure_meV_per_GPa": -11.2, "gap_slope_with_log_volume_eV": 0.18, "least_direct_gap_slope_with_log_volume_eV": 0.09, "hydrostatic_bulk_modulus_GPa": 16.3}, "ground_state": {"method": "r²SCAN+rVV10", "program": "dft", "energy_above_hull_meV_per_atom": 115, "band_gap_eV": 0.62, "band_gap_with_spin_orbit_eV": 0.48, "magnetic_order": "none"}, "notes_on_the_results": {"notes": ["With 2% less and more volume (steps of 0.02 in ln V), and the shape and atoms relaxed, the pressure changes by +0.35 and −0.30 GPa, which is a bulk modulus of 16.3 GPa. Each 1% of volume changes a by 0.37%, b by 0.08% and c by 0.44%, and the angles too.", "The r²SCAN+rVV10 gap changes by −1 meV when squeezed and by +6 meV when stretched, so dE/d ln V is 0.18 eV and dE/dP is −11.2 meV per GPa. The two sides differ, so that slope is rough.", "The least direct gap changes by +1 meV when squeezed and by +5 meV when stretched, so its dE/d ln V is 0.09 eV and its dE/dP is −5.4 meV per GPa. The two sides differ, so that slope is rough.", "Its elastic constants didn't settle whether the structure is mechanically stable, and these results are for it with its symmetry kept.", "A slope of under 1 eV in the volume is within the method's error, so even its sign is unsure.", "The remaining notes are on the crystal's structure and ground state.", "The crystal's relaxation moved far from the starting structure.", "Another structure of this formula, one built by analogy with a form of Sb₂TeSe₂, in space group R3m, whose strongest bonds, judged by their lengths, form layers, lies 72 meV per atom below the crystal."]}, "run_times": {"this_property": ["r²SCAN+rVV10 relaxation in a fixed cell, 9 runs (10 atoms, 160 k-points): from 16 s (3 steps) to 26 s (7 steps) on 16 vCPUs (AMD EPYC), summing to 3.1 min.", "r²SCAN+rVV10 single point with band energies, 3 runs (10 atoms, 80 k-points, bands at 41 k-points): 4 to 10 s each on 16 vCPUs (AMD EPYC), summing to 23 s.", "Together these used 55 vCPU-minutes."]}}